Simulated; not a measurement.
{"formula": "GaP", "space_group": "F-43m", "property": "a calculation that gave no result", "of": {"calculation": "a search for hops in a learned potential", "settings": {"ion": "P", "by": "interstitial"}}, "method": {"name": "a search for hops in a learned potential, for the crystal as relaxed in r²SCAN", "program": "UPET 0.3.1, and the DFT code"}, "notes": ["The remaining notes are on the crystal's structure and ground state.", "The gap in r²SCAN is typically 20 to 30% too narrow, by our tests."], "structure": {"cell": {"a": 5.451}, "sites": [["Ga", "4a", 0, 0, 0], ["P", "4c", 0.25, 0.25, 0.25]], "relaxed_in": "r²SCAN", "starting_structure": "a measured one from the Crystallography Open Database"}, "ground_state": {"method": "r²SCAN", "program": "dft", "energy_above_hull_meV_per_atom": 0, "magnetic_order": "none"}, "notes_on_the_results": {"notes": ["No barrier is given for interstitial P, since the learned potential PET-MAD lets the extra P bond to another, as a neutral atom would and an ion wouldn't, so it may have missed the ion's own hops. So DFT had no sound path to calculate. The search ran in the learned potential PET-MAD, in a supercell of 54 atoms that repeats every 11.6 Å, with the crystal's lattice held. The interstitial and its saddles were then relaxed again in a cell of 324 atoms (20.0 Å), whose energies are given. The potential has no notion of charge. The interstitial can rest in several forms. Form A is a pair of P atoms 2.11 Å apart that share one P site. Form B, which is 0.09 eV lower, is at (0.21, 0.39, 0.61), with 1 Ga at 2.19 Å and 2 P at 2.20 Å. Energies are counted from the interstitial's lowest form. The interstitial's lowest hops are one from form A to form A, of 1.67 Å along ⟨110⟩, with its saddle at 0.37 eV; one from form B to form A, in which 2 atoms move together, by 1.78 and 1.12 Å, at 0.40 eV in the smaller cell; one from form B to form A, in which 2 atoms move together, by 1.36 and 1.12 Å, at 0.43 eV. A saddle that is given only for the smaller cell couldn't be followed into the larger. Of 13 candidate hops, 7 were followed to a saddle, and 4 of those proved to be several hops in a row. As the potential relaxes them, without DFT, the hops that it followed to a saddle cross the crystal in all three directions at 0.40 eV. That figure doesn't count as a value. Every barrier, place, length and energy here, but the perfect crystal's, comes from structures that the learned potential relaxed and DFT didn't. The potential's own figures are also in doubt, since the search failed to reach the saddle of a hop that may decide the barrier. Within one search, any second potential only recalculates the energies, with no atom moved, and its figures aren't given here."]}, "run_times": {"this_calculation": ["The learned potential PET-MAD, relaxations and nudged elastic bands for an interstitial's hops (55 atoms, at least 7 paths, minima and saddles relaxed again with 325 atoms): 15 min on 16 vCPUs (AMD EPYC)."]}}